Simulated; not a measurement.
{"material": "A free film of polar orthorhombic (Pca2₁) Hf0.5Zr0.5O2 with (011) faces, 8 layers of cations thick, at its crystal's own lattice, with 3 × (HF taken up) on each face of the cell", "series": ["A free film of polar orthorhombic (Pca2₁) Hf0.5Zr0.5O2 with (011) faces, 8 layers of cations thick, at its crystal's own lattice, with both faces ended alike. What changes is the ending.", "A free film of a compound in the phase polar orthorhombic (Pca2₁) with (011) faces, 8 layers of cations thick, at its crystal's own lattice, with 3 × (HF taken up) on each face of the cell. What changes is the compound.", "A free film of Hf0.5Zr0.5O2 with faces that come from the fluorite cube's {110}, 8 layers of cations thick, at its crystal's own lattice, with 3 × (HF taken up) on each face of the cell. What changes is the phase and its face.", "A free film of polar orthorhombic (Pca2₁) Hf0.5Zr0.5O2 with (011) faces, 8 layers of cations thick, at its crystal's own lattice, with n × (HF taken up) on each face of the cell. What changes is the number n."], "method": "Plane-wave PAW DFT in VASP 6.6.1, with static nuclei and a 600 eV cutoff, on a neutral periodic film of Zr8Hf8O32F6H6 with 14 Å of vacuum and a dipole correction. It was cut from the crystal's r²SCAN+rVV10 structure (indexed on a cell of 5.248, 5.039 and 5.061 Å at 90.0°, 90.2° and 90.0°), with a face of 5.248 × 7.142 Å at 89.9°. Hf and Zr fill alternate planes, which cross the film. Energies are on a 2×1 k-mesh that is shifted off Γ. Levels are on a 2×2 one with Γ, which can miss a band's edge, and so are HSE06's energies, as differences from r²SCAN+rVV10's. One-shot HSE06 is HSE06's energy and levels on r²SCAN+rVV10's orbitals, without self-consistency. There is no vibrational energy, substrate or electrode. The learned potential PET-MAD, with an electrostatic term of ours, relaxed 1761 arrangements of a face on 2 cuts of the crystal, with the inside held, and then 64 whole films. With its steps, r²SCAN+rVV10 relaxed 4 structures, and this is the lowest that keeps the phase. The others ended +0.05, +0.06 and +0.14 eV from it. No larger cell was searched, and no other phase unless the film fell into it. Every atom was free, with no symmetry. The other functionals' values are single points on that structure and on its crystal's. By our own marks, a film keeps its phase if at most a twentieth of its middle layers' bonds break, as few are new, and as vectors they lie within 0.35 Å of the crystal's on average. A bond that moves by over 1.2 Å counts as broken.", "known_errors": ["We have no measured energy for this sort of ending.", "The crystals' ionisation energies in HSE06, one-shot or self-consistent, against 9 from photoemission on oxides and GaN: 7% off on average (our mark is 10%), and 3 are too large in size; the changes between them are 71% off (mark 50%), and 24 of 27 go the right way. This missed our marks.", "A search with twice the effort, from another seed, found a lower form, by over 0.02 J/m², in 3 of 34 films with an ending or moved ions that keep their phase. The largest gain was 0.09 J/m², or 8% of their mean surface energy.", "The records give the forms so found, but a film with no such start may have missed as much.", "With hydrogen on the faces, the levels depend on which of several nearly tied arrangements is lowest. In 33 of our first 94 watered films with several forms, those within 0.1 eV of each other differed by over 0.5 eV in the vacuum's step, and by up to 1.9 eV, or 30% of an ionisation energy.", "In PBEsol, Quantum ESPRESSO's energies for each area differ from VASP's by 1.1% on average, in 82 of our bare films.", "On average over the 306 of our bare Hf0.5Zr0.5O2 films that had both, one-shot HSE06 differs from self-consistent HSE06 by 0.2% in the energy for each area, +0.05 eV (+0.6%) in the ionisation energy and +0.13 eV (+2.4%) in the gap."], "doubts": ["Some of these results are doubtful; see the notes after them."], "thickness_at_the_crystal's_density_nm": 1.43, "r²SCAN+rVV10_phase": "Of the 81 bonds that its middle has as cut, it has broken 0, and it has made 0 new. As vectors they lie 0.15 Å from the crystal's. The coordination there is 6.5. So it keeps its phase.", "energies": {"about": "The film's energy over that of its crystal and the gases, for the area of its two faces, so it's their mean. The cell takes up 6 HF, as free molecules at 0 K.", "excess_energy_J_per_m2": {"r²SCAN+rVV10": -0.678, "r²SCAN": -0.793, "PBEsol": -0.724, "LDA": -0.929, "one-shot HSE06": -0.713}, "the_compound's_usual_phase": "monoclinic (P2₁/c)", "the_film's_energy_over_that_phase's_crystal_and_the_gases_meV_per_cation": {"r²SCAN+rVV10": -159.5, "r²SCAN": -177.3, "PBEsol": -156.4, "LDA": -228.5, "one-shot HSE06": -142.5}, "its_own_crystal's_part_of_that_meV_per_cation": {"r²SCAN+rVV10": 38.7, "r²SCAN": 54.6, "PBEsol": 55.2, "LDA": 43.3, "one-shot HSE06": 66.1}, "coverage": "8.00 × (HF taken up) per nm²", "energy_of_the_change_from_the_bare_film_eV": {"for": "each (HF taken up)", "r²SCAN+rVV10": -2.115, "r²SCAN": -2.005, "PBEsol": -1.853, "LDA": -2.189, "one-shot HSE06": -1.832, "methods_agree_on_the_sign": "yes"}}, "r²SCAN+rVV10_stress": {"about": "The film's stress beyond its crystal's, as the mean of its two faces. It's positive where a face would shrink, and x is along the cell's first axis.", "excess_stress_N_per_m": {"xx": -1.22, "yy": -2.67, "xy": -0.51}}, "r²SCAN+rVV10_polarisation": {"the_crystal's_bound_charge_by_formal_charges": "0.91 e on each face of the cell (39 μC/cm²), positive on the bottom", "cations'_mean_shift_against_the_anions_along_x_y_and_the_normal_A": {"in_the_crystal": [0.016, 0.204, -0.203], "in_the_film's_middle": [0.018, 0.195, -0.068]}, "about_that_shift": "The film's is the crystal's, plus the mean change in each middle cation's offset from the centre of the 8 anions that are its nearest in the unstrained crystal.", "that_shift_in_the_middle_along_the_crystal's_as_percent_of_it": 65}, "levels_eV": {"the_top's_vacuum_over_the_bottom's": {"r²SCAN+rVV10": 1.58, "r²SCAN": 1.58, "PBEsol": 1.37, "LDA": 1.35}, "about_the_edges": "Against the vacuum beside each face. The film's own edges are its last filled and first empty levels, wherever in the film they lie. The crystal's edges are those of the bulk, placed by the mean potential at the middle layers' cations, so they leave out surface states and confinement.", "the_film's_own_edges": {"r²SCAN+rVV10": {"top": {"ionisation_energy": 7.79, "electron_affinity": 4.44}, "bottom": {"ionisation_energy": 6.21, "electron_affinity": 2.85}, "gap": 3.35}, "one-shot HSE06": {"top": {"ionisation_energy": 8.57, "electron_affinity": 3.95}, "bottom": {"ionisation_energy": 6.98, "electron_affinity": 2.36}, "gap": 4.62}}, "the_crystal's_edges": {"r²SCAN+rVV10": {"top": {"ionisation_energy": 8.45, "electron_affinity": 3.87}, "bottom": {"ionisation_energy": 6.86, "electron_affinity": 2.28}, "gap": 4.58}, "one-shot HSE06": {"top": {"ionisation_energy": 9.2, "electron_affinity": 3.4}, "bottom": {"ionisation_energy": 7.61, "electron_affinity": 1.82}, "gap": 5.79}}, "change_in_the_crystal's_ionisation_energy_from_the_bare_film_as_the_faces'_mean": {"r²SCAN+rVV10": 1.4, "one-shot HSE06": 1.41, "methods_agree_on_the_sign": "yes"}}, "r²SCAN+rVV10_structure": {"about": "Coordinations are Hoppe's effective ones, with their weighted bond lengths. An anion's charge is Bader's, with its hydrogens'. A face's anions are those down to 1.2 Å under its outer layer of cations.", "space_group_within_0.05_A": "P1", "its_cut_leaves_two_like_faces": false, "the_crystal": {"coordination": 6.8, "bond_A": 2.139, "bader_charge_e": 2.67, "anions": ["4 O on 3 cations at 2.11 Å, -1.33 e", "4 O on 4 cations at 2.18 Å, -1.34 e"]}, "layers_of_cations_from_the_top": {"coordination": [6.5, 6.6, 6.6, 6.4, 6.5, 6.5, 6.8, 6.2], "bond_A": [2.092, 2.129, 2.13, 2.121, 2.128, 2.129, 2.13, 2.091], "bader_charge_e": [2.73, 2.68, 2.67, 2.67, 2.67, 2.67, 2.68, 2.7]}, "spacings_between_them_A": [1.745, 1.809, 1.763, 1.828, 1.784, 1.838, 1.652], "their_changes_from_the_crystal's_percent": [-1.8, 0.8, -0.8, 1.9, 0.4, 2.5, -7.0], "each_face's_anions_and_any_foreign_ones_inside": {"top": ["2 F on 1 cation at 1.97 Å, -0.73 e", "1 F on 2 cations at 2.11 Å, -0.78 e", "2 O on 3 cations at 2.06 Å, -1.27 e", "1 OH on 2 cations at 2.14 Å, -0.66 e", "1 OH2 on 1 cation at 2.29 Å, +0.06 e"], "bottom": ["2 F on 1 cation at 2.01 Å, -0.75 e", "1 F on 2 cations at 2.17 Å, -0.80 e", "2 O on 3 cations at 2.08 Å, -1.30 e", "1 OH on 3 cations at 2.27 Å, -0.67 e", "1 OH2 on 1 cation at 2.18 Å, +0.06 e"]}, "cell_A": [[5.248, 0.0, 0.0], [0.018, 7.142, 0.0], [0.0, 0.0, 30.8]], "fractional_positions": {"H": "0.2265 0.1344 0.7735; 0.0042 0.2454 0.7512; 0.8660 0.9541 0.7204; 0.6494 0.2432 0.2513; 0.6234 0.8998 0.2351; 0.8574 0.7595 0.2265", "O": "0.1903 0.2357 0.7537; 0.8507 0.8819 0.6940; 0.2535 0.4968 0.6929; 0.7299 0.4567 0.6844; 0.1248 0.2158 0.6500; 0.6178 0.1461 0.6367; 0.2188 0.7497 0.6358; 0.7206 0.7145 0.6281; 0.3325 0.4665 0.5898; 0.8425 0.4010 0.5802; 0.2571 0.0033 0.5769; 0.7615 0.9661 0.5699; 0.1282 0.7226 0.5326; 0.6264 0.6542 0.5202; 0.2175 0.2512 0.5183; 0.7153 0.2151 0.5134; 0.3494 0.9661 0.4760; 0.8521 0.9098 0.4612; 0.2768 0.5045 0.4595; 0.7733 0.4674 0.4553; 0.1259 0.2219 0.4189; 0.2263 0.7593 0.4025; 0.6144 0.1485 0.4020; 0.7255 0.7138 0.3956; 0.3284 0.4743 0.3542; 0.8536 0.3884 0.3499; 0.2569 0.0187 0.3448; 0.7598 0.9717 0.3335; 0.1527 0.7378 0.3018; 0.2575 0.2571 0.2857; 0.7583 0.2333 0.2765; 0.8115 0.8895 0.2342", "F": "0.5486 0.6990 0.7521; 0.6928 0.1761 0.7430; 0.3478 0.9638 0.7010; 0.6490 0.6208 0.2951; 0.3251 0.9523 0.2409; 0.9647 0.5362 0.2305", "Zr": "0.4538 0.2520 0.6945; 0.9583 0.9779 0.6315; 0.4576 0.7432 0.5784; 0.9628 0.4779 0.5199; 0.4674 0.2415 0.4617; 0.9571 0.9885 0.3988; 0.4619 0.7598 0.3469; 0.0244 0.4791 0.2932", "Hf": "0.5174 0.7047 0.6900; 0.0110 0.4933 0.6397; 0.5172 0.2273 0.5753; 0.0194 0.9969 0.5193; 0.5297 0.7297 0.4589; 0.0269 0.4992 0.4059; 0.5281 0.2352 0.3385; 0.0524 0.0088 0.2848"}}, "notes_on_the_results": {"doubts": ["By formal charges, the crystal's polarisation and any moved ions leave over 11 μC/cm² on each face. So its energy and stress include those of the field and the changed polarisation throughout it, and aren't its faces' own.", "The bare film that its change counts from is only metastable, 0.35 J/m² over one that has left the phase, in r²SCAN+rVV10."]}, "run_times": ["a crystal's r²SCAN+rVV10 relaxation in VASP, with steps from PET-MAD, 5 runs (12 to 24 atoms): 246 to 776 s each on 16 vCPUs (AMD EPYC, Intel Xeon).", "a search of the faces with the learned potential PET-MAD, 6 runs (48 to 60 atoms): 553 to 1,106 s each on 16 vCPUs (AMD EPYC, Intel Xeon).", "a film's r²SCAN+rVV10 relaxation in VASP, with steps from PET-MAD, 10 runs (48 to 60 atoms): 423 to 2,193 s each on 16 vCPUs (AMD EPYC, Intel Xeon).", "relaxations with the learned potential PET-MAD, 2 runs (48 to 60 atoms): 49 to 83 s each on 8 vCPUs (AMD EPYC, Intel Xeon).", "a film's single points in VASP, in r²SCAN+rVV10, r²SCAN, PBEsol and the LDA, with Bader's charges by critic2, 2 runs (48 to 60 atoms): 595 to 745 s each on 16 vCPUs (AMD EPYC, Intel Xeon).", "a film's one-shot HSE06 single point in VASP, after one in r²SCAN+rVV10, 2 runs (48 to 60 atoms): 780 to 1,290 s each on 16 vCPUs (AMD EPYC).", "a crystal's single points in VASP, in r²SCAN+rVV10, r²SCAN, PBEsol and the LDA, with Bader's charges by critic2 (12 atoms): 135 s on 8 vCPUs (AMD EPYC).", "a crystal's one-shot HSE06 single point in VASP, after one in r²SCAN+rVV10, 3 runs (12 atoms): 174 to 210 s each on 8 vCPUs (AMD EPYC).", "a crystal's single points in VASP, in r²SCAN+rVV10, r²SCAN, PBEsol and the LDA, with Bader's charges by critic2, 2 runs (12 atoms): 169 to 322 s each on 16 vCPUs (AMD EPYC).", "a film's HSE06 single point in VASP, after one in r²SCAN+rVV10 (48 atoms): 4,811 s on 32 vCPUs (AMD EPYC).", "a crystal's HSE06 single point in VASP, after one in r²SCAN+rVV10 (12 atoms): 1,441 s on 32 vCPUs (AMD EPYC).", "a molecule's r²SCAN+rVV10 relaxation in VASP, and its single points in the other functionals (2 atoms): 496 s on 16 vCPUs (AMD EPYC)."]}